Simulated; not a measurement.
{"material": "amorphous Pr₀.₇Ga₀.₃O₁.₅ on GaN", "family": "amorphous insulators on GaN and silicon carbide", "design": {"channel": "GaN", "host": "Pr", "guest": "Ga", "share": 0.3, "nitrogen": 0}, "what": "one periodic stack of amorphous Pr₀.₇Ga₀.₃O₁.₅ and GaN(0001), with two interfaces", "formula": "Ga132Pr28H18N120O69", "method": "Quenched from the melt with the learned potential PET-MAD, and partly relaxed in r²SCAN (our DFT code) with the channel's inner planes held. The barriers use this stack's line-up, HSE06 edges for the channel, and dielectric-dependent PBE0 edges for the vibrating glass. The channel is two mirrored halves, whose backs are capped with hydrogen and face each other across a gap.", "check_against_measurements": {"summary": "Barriers for holes were compared with 18 photoemission values from three groups, mostly of simple oxides on GaN. A change of insulator within one group's values was 0.63 eV off, against 1.03 eV for predicting no change, but among the metal oxides alone it was hardly better than predicting no change. Barriers for electrons failed the same check (1.6 eV off, no better than no change), and oxynitrides, the interface's own dipole and the other properties are unchecked.", "properties": {"barrier for holes": {"bar": "missed, with an error in a change of 0.63 eV, where 0.5 was allowed and predicting no change gives 1.03", "least_change_taken_as_resolved": "0.65 eV"}}, "failed": {"barrier for electrons": "an error in a change of 1.63 eV, against a bar of 0.50 and 1.60 for predicting no change"}}, "known_limit": "Against 12 measured cases on GaN and SiC, ten of this method's conduction edges were within about 0.8 eV, as often high as low. MgO's was about 3 eV too low, and that of an oxide of Al and Ti 1.5 eV too high. So a change in the barrier for electrons between insulators was no better than predicting none. Where our DFT code holds a lanthanide's 4f shell in the core, it uses pslibrary's PAW files with an added f projector. That projector was set by agreement with VASP, so a repeat in VASP isn't wholly independent.", "caveats": ["The learned potential treated Pr as La. DFT has Pr with its 4f shell in the core, so the edges leave out any 4f levels.", "By our own rule, a cell is partly crystallised if its cations' strongest Bragg peak is over half a perfect crystal's. Glassy ones have 0.15 to 0.4 of it, and some lie between.", "The hybrid's gaps of these glasses can miss those of real films by about 2 eV either way. Silica's is 9.9 eV against a measured 8.9 (Afanas'ev and Stesmans, 2000), and MgO's barriers on GaN are 2.3 eV for holes and 0.1 for electrons, against a measured 1.2 and 2.8 (Supardan and colleagues, 2019)."], "quench_ps": 13.8, "partly_crystallised": false, "strongest_bragg_peak_of_the_cations": 0.29, "barriers_ev": {"electrons": 1.85, "holes": 0.148}, "r2scan_gap_at_one_k_point_ev": 2.033, "largest_force_left_ev_angstrom": 0.209, "structure_from_learned_potential": {"lattice_angstrom": [[9.567, 5.524, 0.0], [-9.567, 5.524, 0.0], [0.0, 0.0, 46.972]], "sites_fractional": [["Ga", 0.0001, 0.4957, 0.5988], ["Ga", 0.1762, 0.8418, 0.599], ["Ga", 0.0008, 0.0004, 0.5894], ["Ga", 0.1696, 0.3341, 0.5968], ["Ga", 0.3293, 0.6657, 0.6014], ["Ga", 0.3389, 0.1634, 0.5929], ["Ga", 0.4995, 0.5006, 0.5958], ["Ga", 0.6657, 0.8293, 0.5996], ["Ga", 0.506, 0.0, 0.5986], ["Ga", 0.6682, 0.3331, 0.5888], ["Ga", 0.8398, 0.6692, 0.5953], ["Ga", 0.8383, 0.1692, 0.5986], ["N", 0.1639, 0.6674, 0.5854], ["N", 0.341, 0.998, 0.5824], ["N", 0.1697, 0.167, 0.5826], ["N", 0.3334, 0.5024, 0.5839], ["N", 0.4998, 0.8295, 0.5853], ["N", 0.5034, 0.3369, 0.5813], ["N", 0.6693, 0.6663, 0.5838], ["N", 0.8314, 0.9983, 0.5841], ["N", 0.672, 0.1672, 0.5834], ["N", 0.8369, 0.4998, 0.5829], ["N", 0.0074, 0.8369, 0.5828], ["N", 0.0032, 0.3328, 0.5837], ["Ga", 0.167, 0.6668, 0.5433], ["Ga", 0.3341, 0.998, 0.5415], ["Ga", 0.168, 0.1686, 0.5406], ["Ga", 0.333, 0.5016, 0.5423], ["Ga", 0.499, 0.8316, 0.5433], ["Ga", 0.4997, 0.3347, 0.54], ["Ga", 0.6667, 0.6672, 0.5421], ["Ga", 0.8306, 0.9993, 0.5416], ["Ga", 0.6667, 0.1642, 0.5412], ["Ga", 0.8361, 0.5014, 0.5409], ["Ga", 0.002, 0.8326, 0.5409], ["Ga", 0.0003, 0.3336, 0.5422], ["N", 0.0, 0.5, 0.5284], ["N", 0.1667, 0.8333, 0.5284], ["N", 0.0, 0.0, 0.5284], ["N", 0.1667, 0.3333, 0.5284], ["N", 0.3333, 0.6667, 0.5284], ["N", 0.3333, 0.1667, 0.5284], ["N", 0.5, 0.5, 0.5284], ["N", 0.6667, 0.8333, 0.5284], ["N", 0.5, 0.0, 0.5284], ["N", 0.6667, 0.3333, 0.5284], ["N", 0.8333, 0.6667, 0.5284], ["N", 0.8333, 0.1667, 0.5284], ["Ga", 0.0, 0.5, 0.4867], ["Ga", 0.1667, 0.8333, 0.4867], ["Ga", 0.0, 0.0, 0.4867], ["Ga", 0.1667, 0.3333, 0.4867], ["Ga", 0.3333, 0.6667, 0.4867], ["Ga", 0.3333, 0.1667, 0.4867], ["Ga", 0.5, 0.5, 0.4867], ["Ga", 0.6667, 0.8333, 0.4867], ["Ga", 0.5, 0.0, 0.4867], ["Ga", 0.6667, 0.3333, 0.4867], ["Ga", 0.8333, 0.6667, 0.4867], ["Ga", 0.8333, 0.1667, 0.4867], ["N", 0.1667, 0.6667, 0.4731], ["N", 0.3333, 1.0, 0.4731], ["N", 0.1667, 0.1667, 0.4731], ["N", 0.3333, 0.5, 0.4731], ["N", 0.5, 0.8333, 0.4731], ["N", 0.5, 0.3333, 0.4731], ["N", 0.6667, 0.6667, 0.4731], ["N", 0.8333, 1.0, 0.4731], ["N", 0.6667, 0.1667, 0.4731], ["N", 0.8333, 0.5, 0.4731], ["N", 0.0, 0.8333, 0.4731], ["N", 1.0, 0.3333, 0.4731], ["Ga", 0.1667, 0.6667, 0.4315], ["Ga", 0.3333, 1.0, 0.4315], ["Ga", 0.1667, 0.1667, 0.4315], ["Ga", 0.3333, 0.5, 0.4315], ["Ga", 0.5, 0.8333, 0.4315], ["Ga", 0.5, 0.3333, 0.4315], ["Ga", 0.6667, 0.6667, 0.4315], ["Ga", 0.8333, 1.0, 0.4315], ["Ga", 0.6667, 0.1667, 0.4315], ["Ga", 0.8333, 0.5, 0.4315], ["Ga", 0.0, 0.8333, 0.4315], ["Ga", 1.0, 0.3333, 0.4315], ["N", 0.0, 0.5, 0.4178], ["N", 0.1667, 0.8333, 0.4178], ["N", 0.0, 0.0, 0.4178], ["N", 0.1667, 0.3333, 0.4178], ["N", 0.3333, 0.6667, 0.4178], ["N", 0.3333, 0.1667, 0.4178], ["N", 0.5, 0.5, 0.4178], ["N", 0.6667, 0.8333, 0.4178], ["N", 0.5, 0.0, 0.4178], ["N", 0.6667, 0.3333, 0.4178], ["N", 0.8333, 0.6667, 0.4178], ["N", 0.8333, 0.1667, 0.4178], ["Ga", 0.0, 0.5, 0.3762], ["Ga", 0.1667, 0.8333, 0.3762], ["Ga", 0.0, 0.0, 0.3762], ["Ga", 0.1667, 0.3333, 0.3762], ["Ga", 0.3333, 0.6667, 0.3762], ["Ga", 0.3333, 0.1667, 0.3762], ["Ga", 0.5, 0.5, 0.3762], ["Ga", 0.6667, 0.8333, 0.3762], ["Ga", 0.5, 0.0, 0.3762], ["Ga", 0.6667, 0.3333, 0.3762], ["Ga", 0.8333, 0.6667, 0.3762], ["Ga", 0.8333, 0.1667, 0.3762], ["N", 0.1667, 0.6667, 0.3625], ["N", 0.3333, 1.0, 0.3625], ["N", 0.1667, 0.1667, 0.3625], ["N", 0.3333, 0.5, 0.3625], ["N", 0.5, 0.8333, 0.3625], ["N", 0.5, 0.3333, 0.3625], ["N", 0.6667, 0.6667, 0.3625], ["N", 0.8333, 1.0, 0.3625], ["N", 0.6667, 0.1667, 0.3625], ["N", 0.8333, 0.5, 0.3625], ["N", 0.0, 0.8333, 0.3625], ["N", 1.0, 0.3333, 0.3625], ["H", 0.3333, 1.0, 0.3408], ["H", 0.1667, 0.1667, 0.3408], ["H", 0.3333, 0.5, 0.3408], ["H", 0.5, 0.8333, 0.3408], ["H", 0.6667, 0.6667, 0.3408], ["H", 0.6667, 0.1667, 0.3408], ["H", 0.8333, 0.5, 0.3408], ["H", 0.0, 0.8333, 0.3408], ["H", 1.0, 0.3333, 0.3408], ["Ga", 0.0066, 0.5001, 0.9965], ["Ga", 0.167, 0.8335, 0.0025], ["Ga", 0.9969, 0.9988, 0.9993], ["Ga", 0.1672, 0.3299, 0.0074], ["Ga", 0.3394, 0.6643, 0.0001], ["Ga", 0.3367, 0.164, 0.003], ["Ga", 0.5042, 0.4906, 0.9998], ["Ga", 0.6654, 0.8275, 0.9969], ["Ga", 0.5019, 0.9975, 0.9993], ["Ga", 0.6656, 0.3256, 0.9996], ["Ga", 0.8326, 0.6651, 0.0094], ["Ga", 0.8291, 0.1614, 0.9975], ["N", 0.1692, 0.6645, 0.0131], ["N", 0.3359, 0.9973, 0.015], ["N", 0.1651, 0.1615, 0.0146], ["N", 0.3378, 0.4947, 0.0137], ["N", 0.5046, 0.8321, 0.0134], ["N", 0.5033, 0.3283, 0.0152], ["N", 0.6635, 0.6625, 0.0142], ["N", 0.831, 0.996, 0.0125], ["N", 0.668, 0.1636, 0.014], ["N", 0.8356, 0.4971, 0.0125], ["N", 0.9988, 0.8344, 0.0149], ["N", 0.9986, 0.3302, 0.0123], ["Ga", 0.167, 0.6657, 0.0548], ["Ga", 0.335, 0.9998, 0.056], ["Ga", 0.1663, 0.1645, 0.0565], ["Ga", 0.3355, 0.5012, 0.056], ["Ga", 0.5014, 0.8342, 0.0548], ["Ga", 0.5011, 0.3331, 0.056], ["Ga", 0.664, 0.6671, 0.0562], ["Ga", 0.8323, 0.9994, 0.0543], ["Ga", 0.6665, 0.1656, 0.0551], ["Ga", 0.8335, 0.4968, 0.0557], ["Ga", 0.0019, 0.8358, 0.0568], ["Ga", 0.9973, 0.3326, 0.0552], ["N", 0.0, 0.5, 0.0689], ["N", 0.1667, 0.8333, 0.0689], ["N", 0.0, 0.0, 0.0689], ["N", 0.1667, 0.3333, 0.0689], ["N", 0.3333, 0.6667, 0.0689], ["N", 0.3333, 0.1667, 0.0689], ["N", 0.5, 0.5, 0.0689], ["N", 0.6667, 0.8333, 0.0689], ["N", 0.5, 0.0, 0.0689], ["N", 0.6667, 0.3333, 0.0689], ["N", 0.8333, 0.6667, 0.0689], ["N", 0.8333, 0.1667, 0.0689], ["Ga", 0.0, 0.5, 0.1106], ["Ga", 0.1667, 0.8333, 0.1106], ["Ga", 0.0, 0.0, 0.1106], ["Ga", 0.1667, 0.3333, 0.1106], ["Ga", 0.3333, 0.6667, 0.1106], ["Ga", 0.3333, 0.1667, 0.1106], ["Ga", 0.5, 0.5, 0.1106], ["Ga", 0.6667, 0.8333, 0.1106], ["Ga", 0.5, 0.0, 0.1106], ["Ga", 0.6667, 0.3333, 0.1106], ["Ga", 0.8333, 0.6667, 0.1106], ["Ga", 0.8333, 0.1667, 0.1106], ["N", 0.1667, 0.6667, 0.1242], ["N", 0.3333, 1.0, 0.1242], ["N", 0.1667, 0.1667, 0.1242], ["N", 0.3333, 0.5, 0.1242], ["N", 0.5, 0.8333, 0.1242], ["N", 0.5, 0.3333, 0.1242], ["N", 0.6667, 0.6667, 0.1242], ["N", 0.8333, 1.0, 0.1242], ["N", 0.6667, 0.1667, 0.1242], ["N", 0.8333, 0.5, 0.1242], ["N", 0.0, 0.8333, 0.1242], ["N", 1.0, 0.3333, 0.1242], ["Ga", 0.1667, 0.6667, 0.1659], ["Ga", 0.3333, 1.0, 0.1659], ["Ga", 0.1667, 0.1667, 0.1659], ["Ga", 0.3333, 0.5, 0.1659], ["Ga", 0.5, 0.8333, 0.1659], ["Ga", 0.5, 0.3333, 0.1659], ["Ga", 0.6667, 0.6667, 0.1659], ["Ga", 0.8333, 1.0, 0.1659], ["Ga", 0.6667, 0.1667, 0.1659], ["Ga", 0.8333, 0.5, 0.1659], ["Ga", 0.0, 0.8333, 0.1659], ["Ga", 1.0, 0.3333, 0.1659], ["N", 0.0, 0.5, 0.1795], ["N", 0.1667, 0.8333, 0.1795], ["N", 0.0, 0.0, 0.1795], ["N", 0.1667, 0.3333, 0.1795], ["N", 0.3333, 0.6667, 0.1795], ["N", 0.3333, 0.1667, 0.1795], ["N", 0.5, 0.5, 0.1795], ["N", 0.6667, 0.8333, 0.1795], ["N", 0.5, 0.0, 0.1795], ["N", 0.6667, 0.3333, 0.1795], ["N", 0.8333, 0.6667, 0.1795], ["N", 0.8333, 0.1667, 0.1795], ["Ga", 0.0, 0.5, 0.2212], ["Ga", 0.1667, 0.8333, 0.2212], ["Ga", 0.0, 0.0, 0.2212], ["Ga", 0.1667, 0.3333, 0.2212], ["Ga", 0.3333, 0.6667, 0.2212], ["Ga", 0.3333, 0.1667, 0.2212], ["Ga", 0.5, 0.5, 0.2212], ["Ga", 0.6667, 0.8333, 0.2212], ["Ga", 0.5, 0.0, 0.2212], ["Ga", 0.6667, 0.3333, 0.2212], ["Ga", 0.8333, 0.6667, 0.2212], ["Ga", 0.8333, 0.1667, 0.2212], ["N", 0.1667, 0.6667, 0.2348], ["N", 0.3333, 1.0, 0.2348], ["N", 0.1667, 0.1667, 0.2348], ["N", 0.3333, 0.5, 0.2348], ["N", 0.5, 0.8333, 0.2348], ["N", 0.5, 0.3333, 0.2348], ["N", 0.6667, 0.6667, 0.2348], ["N", 0.8333, 1.0, 0.2348], ["N", 0.6667, 0.1667, 0.2348], ["N", 0.8333, 0.5, 0.2348], ["N", 0.0, 0.8333, 0.2348], ["N", 1.0, 0.3333, 0.2348], ["H", 0.3333, 1.0, 0.2565], ["H", 0.1667, 0.1667, 0.2565], ["H", 0.3333, 0.5, 0.2565], ["H", 0.5, 0.8333, 0.2565], ["H", 0.6667, 0.6667, 0.2565], ["H", 0.6667, 0.1667, 0.2565], ["H", 0.8333, 0.5, 0.2565], ["H", 0.0, 0.8333, 0.2565], ["H", 1.0, 0.3333, 0.2565], ["Ga", 0.7815, 0.2671, 0.795], ["Pr", 0.0191, 0.3199, 0.6681], ["O", 0.3241, 0.1719, 0.9641], ["Pr", 0.6726, 0.4222, 0.8695], ["O", 0.6448, 0.0824, 0.8002], ["Ga", 0.4001, 0.4714, 0.8266], ["O", 0.2169, 0.027, 0.9108], ["O", 0.0106, 0.0139, 0.9598], ["O", 0.7794, 0.6499, 0.8456], ["Pr", 0.0423, 0.675, 0.6612], ["O", 0.4969, 0.9996, 0.9602], ["O", 0.8207, 0.4107, 0.9022], ["Pr", 0.8119, 0.9714, 0.9272], ["O", 0.2892, 0.0867, 0.8586], ["O", 0.7584, 0.011, 0.7448], ["O", 0.1959, 0.8757, 0.6378], ["O", 0.9673, 0.3497, 0.7212], ["O", 0.3617, 0.3499, 0.9146], ["O", 0.9163, 0.6557, 0.7541], ["O", 0.4863, 0.4807, 0.6353], ["O", 0.3895, 0.8281, 0.7605], ["Pr", 0.6977, 0.0004, 0.669], ["O", 0.539, 0.0222, 0.6367], ["O", 0.8042, 0.1451, 0.959], ["Pr", 0.1732, 0.818, 0.7373], ["O", 0.5597, 0.1606, 0.8608], ["Pr", 0.7533, 0.1363, 0.8634], ["O", 0.6953, 0.3256, 0.7686], ["O", 0.538, 0.4715, 0.9623], ["O", 0.5513, 0.4189, 0.729], ["Ga", 0.3384, 0.3125, 0.6471], ["Pr", 0.0508, 0.4733, 0.9072], ["Pr", 0.1596, 0.4524, 0.7573], ["O", 0.061, 0.1618, 0.8302], ["Pr", 0.4904, 0.601, 0.9264], ["O", 0.348, 0.8919, 0.8891], ["Pr", 0.6534, 0.8667, 0.7909], ["O", 0.4856, 0.9083, 0.6942], ["O", 0.1805, 0.876, 0.7883], ["Ga", 0.2831, 0.7807, 0.7936], ["O", 0.6141, 0.7118, 0.7007], ["Ga", 0.948, 0.9884, 0.8464], ["O", 0.9202, 0.1059, 0.6929], ["Ga", 0.6447, 0.1523, 0.9405], ["O", 0.7607, 0.9225, 0.839], ["O", 0.09, 0.2096, 0.7492], ["Ga", 0.679, 0.7354, 0.855], ["O", 0.0302, 0.8933, 0.8314], ["Ga", 0.5201, 0.5703, 0.7276], ["O", 0.0044, 0.5066, 0.9583], ["Pr", 0.297, 0.7985, 0.9368], ["O", 0.138, 0.6014, 0.7935], ["Pr", 0.8245, 0.5553, 0.9382], ["O", 0.2825, 0.451, 0.8555], ["O", 0.3583, 0.6574, 0.9624], ["O", 0.1803, 0.3148, 0.636], ["O", 0.3325, 0.4944, 0.7204], ["Ga", 0.4631, 0.3029, 0.9399], ["Pr", 0.1959, 0.2224, 0.8802], ["Pr", 0.6854, 0.6312, 0.6617], ["Pr", 0.5577, 0.0532, 0.7372], ["O", 0.336, 0.2443, 0.6816], ["O", 0.9581, 0.3096, 0.7854], ["Ga", 0.1708, 0.017, 0.9476], ["Pr", 0.0671, 0.4099, 0.8309], ["O", 0.675, 0.818, 0.6386], ["Pr", 0.8433, 0.8104, 0.7341], ["O", 0.6629, 0.3142, 0.9603], ["O", 0.3617, 0.1877, 0.7768], ["O", 0.5309, 0.6652, 0.8277], ["Pr", 0.545, 0.4181, 0.78], ["O", 0.079, 0.9612, 0.7357], ["O", 0.1626, 0.6586, 0.7014], ["O", 0.6061, 0.7678, 0.8874], ["O", 0.4967, 0.3731, 0.8294], ["O", 0.6728, 0.2063, 0.701], ["O", 0.312, 0.4289, 0.7917], ["O", 0.5195, 0.2034, 0.9164], ["Pr", 0.2861, 0.2051, 0.7267], ["O", 0.9918, 0.2826, 0.8766], ["Pr", 0.9431, 0.6987, 0.803], ["O", 0.9782, 0.4694, 0.6378], ["Pr", 0.3726, 0.7179, 0.8632], ["O", 0.8668, 0.6775, 0.6332], ["O", 0.3693, 0.1812, 0.6304], ["Pr", 0.3931, 0.0503, 0.6675], ["O", 0.3489, 0.0339, 0.7182], ["O", 0.6877, 0.0749, 0.9089], ["O", 0.6708, 0.555, 0.9071], ["O", 0.044, 0.6921, 0.9142], ["Ga", 0.9214, 0.1632, 0.7305], ["Pr", 0.426, 0.092, 0.8191], ["O", 0.8563, 0.1669, 0.637], ["Pr", 0.7954, 0.4312, 0.723], ["O", 0.8516, 0.6337, 0.694], ["Pr", 0.1003, 0.8289, 0.8761], ["O", 0.9652, 0.9901, 0.8855], ["O", 0.3955, 0.8641, 0.8238], ["O", 0.6777, 0.7989, 0.9587], ["O", 0.817, 0.3502, 0.8316], ["O", 0.6093, 0.6586, 0.7611], ["O", 0.1198, 0.615, 0.8594], ["Ga", 0.4057, 0.0809, 0.8882], ["O", 0.2996, 0.6529, 0.6397], ["Pr", 0.105, 0.0698, 0.7881], ["Pr", 0.3716, 0.6787, 0.6849], ["O", 0.1563, 0.8589, 0.9645], ["O", 0.8734, 0.8689, 0.7832], ["O", 0.2979, 0.6226, 0.9074]]}, "structure_after_r2scan": {"lattice_angstrom": [[9.567, 5.524, 0.0], [-9.567, 5.524, 0.0], [0.0, 0.0, 46.972]], "sites_fractional": [["Ga", 0.0012, 0.5, 0.5996], ["Ga", 0.1735, 0.8385, 0.5997], ["Ga", 0.0005, 0.9995, 0.5906], ["Ga", 0.1671, 0.3344, 0.5971], ["Ga", 0.3323, 0.6658, 0.602], ["Ga", 0.3358, 0.1612, 0.5949], ["Ga", 0.4991, 0.4996, 0.5953], ["Ga", 0.6659, 0.8299, 0.5993], ["Ga", 0.5036, 0.0003, 0.6003], ["Ga", 0.668, 0.3333, 0.5897], ["Ga", 0.8322, 0.6661, 0.5964], ["Ga", 0.8363, 0.1699, 0.5991], ["N", 0.1667, 0.6673, 0.5854], ["N", 0.3388, 0.9976, 0.5831], ["N", 0.1683, 0.167, 0.5829], ["N", 0.3321, 0.501, 0.5837], ["N", 0.5004, 0.8319, 0.5855], ["N", 0.5011, 0.333, 0.5818], ["N", 0.6663, 0.6665, 0.583], ["N", 0.8324, 0.0002, 0.5842], ["N", 0.6701, 0.1666, 0.5836], ["N", 0.8364, 0.5004, 0.5831], ["N", 0.0023, 0.8332, 0.5835], ["N", 0.0014, 0.3346, 0.5841], ["Ga", 0.1675, 0.6668, 0.5437], ["Ga", 0.3343, 0.9983, 0.5423], ["Ga", 0.1679, 0.1684, 0.5412], ["Ga", 0.3327, 0.5015, 0.5426], ["Ga", 0.4988, 0.8322, 0.5438], ["Ga", 0.4993, 0.3338, 0.5406], ["Ga", 0.6666, 0.6674, 0.542], ["Ga", 0.831, 0.9996, 0.542], ["Ga", 0.6664, 0.164, 0.5418], ["Ga", 0.836, 0.5015, 0.5415], ["Ga", 0.0013, 0.8321, 0.5417], ["Ga", 0.0001, 0.334, 0.5427], ["N", 0.0, 0.5, 0.5284], ["N", 0.1667, 0.8333, 0.5284], ["N", 0.0, 0.0, 0.5284], ["N", 0.1667, 0.3333, 0.5284], ["N", 0.3333, 0.6667, 0.5284], ["N", 0.3333, 0.1667, 0.5284], ["N", 0.5, 0.5, 0.5284], ["N", 0.6667, 0.8333, 0.5284], ["N", 0.5, 0.0, 0.5284], ["N", 0.6667, 0.3333, 0.5284], ["N", 0.8333, 0.6667, 0.5284], ["N", 0.8333, 0.1667, 0.5284], ["Ga", 0.0, 0.5, 0.4867], ["Ga", 0.1667, 0.8333, 0.4867], ["Ga", 0.0, 0.0, 0.4867], ["Ga", 0.1667, 0.3333, 0.4867], ["Ga", 0.3333, 0.6667, 0.4867], ["Ga", 0.3333, 0.1667, 0.4867], ["Ga", 0.5, 0.5, 0.4867], ["Ga", 0.6667, 0.8333, 0.4867], ["Ga", 0.5, 0.0, 0.4867], ["Ga", 0.6667, 0.3333, 0.4867], ["Ga", 0.8333, 0.6667, 0.4867], ["Ga", 0.8333, 0.1667, 0.4867], ["N", 0.1667, 0.6667, 0.4731], ["N", 0.3333, 1.0, 0.4731], ["N", 0.1667, 0.1667, 0.4731], ["N", 0.3333, 0.5, 0.4731], ["N", 0.5, 0.8333, 0.4731], ["N", 0.5, 0.3333, 0.4731], ["N", 0.6667, 0.6667, 0.4731], ["N", 0.8333, 1.0, 0.4731], ["N", 0.6667, 0.1667, 0.4731], ["N", 0.8333, 0.5, 0.4731], ["N", 0.0, 0.8333, 0.4731], ["N", 1.0, 0.3333, 0.4731], ["Ga", 0.1667, 0.6667, 0.4315], ["Ga", 0.3333, 1.0, 0.4315], ["Ga", 0.1667, 0.1667, 0.4315], ["Ga", 0.3333, 0.5, 0.4315], ["Ga", 0.5, 0.8333, 0.4315], ["Ga", 0.5, 0.3333, 0.4315], ["Ga", 0.6667, 0.6667, 0.4315], ["Ga", 0.8333, 1.0, 0.4315], ["Ga", 0.6667, 0.1667, 0.4315], ["Ga", 0.8333, 0.5, 0.4315], ["Ga", 0.0, 0.8333, 0.4315], ["Ga", 1.0, 0.3333, 0.4315], ["N", 0.0, 0.5, 0.4178], ["N", 0.1667, 0.8333, 0.4178], ["N", 0.0, 0.0, 0.4178], ["N", 0.1667, 0.3333, 0.4178], ["N", 0.3333, 0.6667, 0.4178], ["N", 0.3333, 0.1667, 0.4178], ["N", 0.5, 0.5, 0.4178], ["N", 0.6667, 0.8333, 0.4178], ["N", 0.5, 0.0, 0.4178], ["N", 0.6667, 0.3333, 0.4178], ["N", 0.8333, 0.6667, 0.4178], ["N", 0.8333, 0.1667, 0.4178], ["Ga", 0.0, 0.5, 0.3762], ["Ga", 0.1667, 0.8333, 0.3762], ["Ga", 0.0, 0.0, 0.3762], ["Ga", 0.1667, 0.3333, 0.3762], ["Ga", 0.3333, 0.6667, 0.3762], ["Ga", 0.3333, 0.1667, 0.3762], ["Ga", 0.5, 0.5, 0.3762], ["Ga", 0.6667, 0.8333, 0.3762], ["Ga", 0.5, 0.0, 0.3762], ["Ga", 0.6667, 0.3333, 0.3762], ["Ga", 0.8333, 0.6667, 0.3762], ["Ga", 0.8333, 0.1667, 0.3762], ["N", 0.1667, 0.6667, 0.3625], ["N", 0.3333, 1.0, 0.3625], ["N", 0.1667, 0.1667, 0.3625], ["N", 0.3333, 0.5, 0.3625], ["N", 0.5, 0.8333, 0.3625], ["N", 0.5, 0.3333, 0.3625], ["N", 0.6667, 0.6667, 0.3625], ["N", 0.8333, 1.0, 0.3625], ["N", 0.6667, 0.1667, 0.3625], ["N", 0.8333, 0.5, 0.3625], ["N", 0.0, 0.8333, 0.3625], ["N", 1.0, 0.3333, 0.3625], ["H", 0.3333, 1.0, 0.3408], ["H", 0.1667, 0.1667, 0.3408], ["H", 0.3333, 0.5, 0.3408], ["H", 0.5, 0.8333, 0.3408], ["H", 0.6667, 0.6667, 0.3408], ["H", 0.6667, 0.1667, 0.3408], ["H", 0.8333, 0.5, 0.3408], ["H", 0.0, 0.8333, 0.3408], ["H", 1.0, 0.3333, 0.3408], ["Ga", 0.0027, 0.5049, 0.9941], ["Ga", 0.165, 0.8358, 0.0009], ["Ga", 0.9923, 0.0002, 0.9993], ["Ga", 0.1653, 0.3316, 0.0061], ["Ga", 0.3361, 0.6684, 0.9991], ["Ga", 0.3332, 0.1656, 0.002], ["Ga", 0.5023, 0.4924, 0.9985], ["Ga", 0.6621, 0.8282, 0.9962], ["Ga", 0.5014, 0.0006, 0.0008], ["Ga", 0.6659, 0.3283, 0.0002], ["Ga", 0.8317, 0.6667, 0.0082], ["Ga", 0.8278, 0.1633, 0.9974], ["N", 0.1659, 0.667, 0.0126], ["N", 0.333, 0.9996, 0.0148], ["N", 0.1617, 0.1629, 0.0147], ["N", 0.3361, 0.4978, 0.0128], ["N", 0.5028, 0.8336, 0.0136], ["N", 0.5008, 0.3301, 0.0146], ["N", 0.6621, 0.6633, 0.0136], ["N", 0.8269, 0.9965, 0.0128], ["N", 0.668, 0.1662, 0.0147], ["N", 0.8347, 0.4995, 0.013], ["N", 0.9976, 0.8361, 0.0143], ["N", 0.9979, 0.3348, 0.0115], ["Ga", 0.1663, 0.6661, 0.0541], ["Ga", 0.3342, 0.9999, 0.0556], ["Ga", 0.1659, 0.165, 0.0561], ["Ga", 0.3353, 0.5015, 0.0552], ["Ga", 0.5012, 0.834, 0.0546], ["Ga", 0.5006, 0.3332, 0.0554], ["Ga", 0.6639, 0.6671, 0.0555], ["Ga", 0.8314, 0.9993, 0.0541], ["Ga", 0.6667, 0.166, 0.0552], ["Ga", 0.8339, 0.4977, 0.0552], ["Ga", 0.0017, 0.8358, 0.0561], ["Ga", 0.9972, 0.3334, 0.0544], ["N", 0.0, 0.5, 0.0689], ["N", 0.1667, 0.8333, 0.0689], ["N", 0.0, 0.0, 0.0689], ["N", 0.1667, 0.3333, 0.0689], ["N", 0.3333, 0.6667, 0.0689], ["N", 0.3333, 0.1667, 0.0689], ["N", 0.5, 0.5, 0.0689], ["N", 0.6667, 0.8333, 0.0689], ["N", 0.5, 0.0, 0.0689], ["N", 0.6667, 0.3333, 0.0689], ["N", 0.8333, 0.6667, 0.0689], ["N", 0.8333, 0.1667, 0.0689], ["Ga", 0.0, 0.5, 0.1106], ["Ga", 0.1667, 0.8333, 0.1106], ["Ga", 0.0, 0.0, 0.1106], ["Ga", 0.1667, 0.3333, 0.1106], ["Ga", 0.3333, 0.6667, 0.1106], ["Ga", 0.3333, 0.1667, 0.1106], ["Ga", 0.5, 0.5, 0.1106], ["Ga", 0.6667, 0.8333, 0.1106], ["Ga", 0.5, 0.0, 0.1106], ["Ga", 0.6667, 0.3333, 0.1106], ["Ga", 0.8333, 0.6667, 0.1106], ["Ga", 0.8333, 0.1667, 0.1106], ["N", 0.1667, 0.6667, 0.1242], ["N", 0.3333, 1.0, 0.1242], ["N", 0.1667, 0.1667, 0.1242], ["N", 0.3333, 0.5, 0.1242], ["N", 0.5, 0.8333, 0.1242], ["N", 0.5, 0.3333, 0.1242], ["N", 0.6667, 0.6667, 0.1242], ["N", 0.8333, 1.0, 0.1242], ["N", 0.6667, 0.1667, 0.1242], ["N", 0.8333, 0.5, 0.1242], ["N", 0.0, 0.8333, 0.1242], ["N", 1.0, 0.3333, 0.1242], ["Ga", 0.1667, 0.6667, 0.1659], ["Ga", 0.3333, 1.0, 0.1659], ["Ga", 0.1667, 0.1667, 0.1659], ["Ga", 0.3333, 0.5, 0.1659], ["Ga", 0.5, 0.8333, 0.1659], ["Ga", 0.5, 0.3333, 0.1659], ["Ga", 0.6667, 0.6667, 0.1659], ["Ga", 0.8333, 1.0, 0.1659], ["Ga", 0.6667, 0.1667, 0.1659], ["Ga", 0.8333, 0.5, 0.1659], ["Ga", 0.0, 0.8333, 0.1659], ["Ga", 1.0, 0.3333, 0.1659], ["N", 0.0, 0.5, 0.1795], ["N", 0.1667, 0.8333, 0.1795], ["N", 0.0, 0.0, 0.1795], ["N", 0.1667, 0.3333, 0.1795], ["N", 0.3333, 0.6667, 0.1795], ["N", 0.3333, 0.1667, 0.1795], ["N", 0.5, 0.5, 0.1795], ["N", 0.6667, 0.8333, 0.1795], ["N", 0.5, 0.0, 0.1795], ["N", 0.6667, 0.3333, 0.1795], ["N", 0.8333, 0.6667, 0.1795], ["N", 0.8333, 0.1667, 0.1795], ["Ga", 0.0, 0.5, 0.2212], ["Ga", 0.1667, 0.8333, 0.2212], ["Ga", 0.0, 0.0, 0.2212], ["Ga", 0.1667, 0.3333, 0.2212], ["Ga", 0.3333, 0.6667, 0.2212], ["Ga", 0.3333, 0.1667, 0.2212], ["Ga", 0.5, 0.5, 0.2212], ["Ga", 0.6667, 0.8333, 0.2212], ["Ga", 0.5, 0.0, 0.2212], ["Ga", 0.6667, 0.3333, 0.2212], ["Ga", 0.8333, 0.6667, 0.2212], ["Ga", 0.8333, 0.1667, 0.2212], ["N", 0.1667, 0.6667, 0.2348], ["N", 0.3333, 1.0, 0.2348], ["N", 0.1667, 0.1667, 0.2348], ["N", 0.3333, 0.5, 0.2348], ["N", 0.5, 0.8333, 0.2348], ["N", 0.5, 0.3333, 0.2348], ["N", 0.6667, 0.6667, 0.2348], ["N", 0.8333, 1.0, 0.2348], ["N", 0.6667, 0.1667, 0.2348], ["N", 0.8333, 0.5, 0.2348], ["N", 0.0, 0.8333, 0.2348], ["N", 1.0, 0.3333, 0.2348], ["H", 0.3333, 1.0, 0.2565], ["H", 0.1667, 0.1667, 0.2565], ["H", 0.3333, 0.5, 0.2565], ["H", 0.5, 0.8333, 0.2565], ["H", 0.6667, 0.6667, 0.2565], ["H", 0.6667, 0.1667, 0.2565], ["H", 0.8333, 0.5, 0.2565], ["H", 0.0, 0.8333, 0.2565], ["H", 1.0, 0.3333, 0.2565], ["Ga", 0.7709, 0.301, 0.7945], ["Pr", 0.01, 0.3296, 0.6679], ["O", 0.3062, 0.1771, 0.964], ["Pr", 0.6695, 0.4509, 0.8632], ["O", 0.6204, 0.1184, 0.7934], ["Ga", 0.3915, 0.5047, 0.826], ["O", 0.1953, 0.0456, 0.9098], ["O", 0.9936, 0.0108, 0.9602], ["O", 0.7722, 0.6826, 0.8433], ["Pr", 0.0144, 0.6859, 0.6628], ["O", 0.5001, 0.0126, 0.9621], ["O", 0.7986, 0.3996, 0.8977], ["Pr", 0.8005, 0.9775, 0.9267], ["O", 0.2869, 0.1263, 0.8584], ["O", 0.7482, 0.0401, 0.7455], ["O", 0.1754, 0.863, 0.6376], ["O", 0.9489, 0.373, 0.7191], ["O", 0.3231, 0.3663, 0.9175], ["O", 0.9044, 0.6926, 0.7545], ["O", 0.4874, 0.4748, 0.6338], ["O", 0.3738, 0.8578, 0.7599], ["Pr", 0.6926, 0.992, 0.669], ["O", 0.5359, 0.0284, 0.638], ["O", 0.8025, 0.1473, 0.9592], ["Pr", 0.1584, 0.8489, 0.7388], ["O", 0.5548, 0.1938, 0.8592], ["Pr", 0.7629, 0.191, 0.869], ["O", 0.6916, 0.3783, 0.7704], ["O", 0.5293, 0.4747, 0.9605], ["O", 0.552, 0.4731, 0.7274], ["Ga", 0.3303, 0.319, 0.6475], ["Pr", 0.0514, 0.5209, 0.9044], ["Pr", 0.146, 0.4864, 0.7558], ["O", 0.0441, 0.197, 0.8291], ["Pr", 0.4766, 0.6135, 0.9252], ["O", 0.3398, 0.9217, 0.888], ["Pr", 0.6428, 0.9016, 0.7918], ["O", 0.4965, 0.9493, 0.6959], ["O", 0.1772, 0.9173, 0.7897], ["Ga", 0.2725, 0.8113, 0.7938], ["O", 0.603, 0.7535, 0.6991], ["Ga", 0.9333, 0.0235, 0.8457], ["O", 0.9055, 0.1195, 0.6943], ["Ga", 0.6441, 0.1641, 0.9419], ["O", 0.7449, 0.9565, 0.8394], ["O", 0.0847, 0.2468, 0.7481], ["Ga", 0.6716, 0.7669, 0.8541], ["O", 0.0238, 0.9335, 0.8327], ["Ga", 0.5085, 0.6159, 0.7273], ["O", 0.9962, 0.5242, 0.9564], ["Pr", 0.3182, 0.8375, 0.9356], ["O", 0.1207, 0.636, 0.7912], ["Pr", 0.786, 0.5363, 0.9339], ["O", 0.2779, 0.4846, 0.8554], ["O", 0.3563, 0.6777, 0.9615], ["O", 0.1704, 0.3171, 0.6364], ["O", 0.3221, 0.54, 0.7194], ["Ga", 0.4286, 0.3095, 0.9376], ["Pr", 0.1787, 0.2501, 0.8796], ["Pr", 0.6561, 0.6312, 0.6647], ["Pr", 0.5488, 0.0806, 0.7398], ["O", 0.3585, 0.2902, 0.6833], ["O", 0.9439, 0.3389, 0.7834], ["Ga", 0.1545, 0.0207, 0.9466], ["Pr", 0.0647, 0.4405, 0.8289], ["O", 0.6817, 0.8237, 0.6379], ["Pr", 0.83, 0.8439, 0.735], ["O", 0.6767, 0.3234, 0.9617], ["O", 0.3518, 0.224, 0.7751], ["O", 0.5219, 0.6996, 0.8274], ["Pr", 0.5326, 0.4572, 0.778], ["O", 0.0678, 0.9977, 0.7369], ["O", 0.1412, 0.6846, 0.7037], ["O", 0.6023, 0.7854, 0.8883], ["O", 0.4906, 0.4082, 0.8272], ["O", 0.6384, 0.2508, 0.7021], ["O", 0.2929, 0.468, 0.7921], ["O", 0.499, 0.2117, 0.9186], ["Pr", 0.2722, 0.2247, 0.727], ["O", 0.0029, 0.3295, 0.8765], ["Pr", 0.9376, 0.7363, 0.8033], ["O", 0.9836, 0.4878, 0.6386], ["Pr", 0.3708, 0.7496, 0.8623], ["O", 0.8282, 0.6549, 0.6344], ["O", 0.3471, 0.1745, 0.6327], ["Pr", 0.4423, 0.1167, 0.6731], ["O", 0.3354, 0.0546, 0.7185], ["O", 0.6685, 0.0782, 0.9106], ["O", 0.6283, 0.5389, 0.9035], ["O", 0.9933, 0.7019, 0.9106], ["Ga", 0.9106, 0.1918, 0.7311], ["Pr", 0.4152, 0.1233, 0.8174], ["O", 0.848, 0.1728, 0.6375], ["Pr", 0.7856, 0.4692, 0.725], ["O", 0.8384, 0.6685, 0.6954], ["Pr", 0.0975, 0.8606, 0.8753], ["O", 0.9482, 0.035, 0.8851], ["O", 0.3908, 0.8961, 0.823], ["O", 0.6683, 0.7963, 0.9581], ["O", 0.815, 0.3795, 0.8313], ["O", 0.5937, 0.7013, 0.7611], ["O", 0.1204, 0.6528, 0.8581], ["Ga", 0.4041, 0.1132, 0.8862], ["O", 0.3217, 0.6548, 0.6403], ["Pr", 0.0915, 0.1007, 0.788], ["Pr", 0.3518, 0.7188, 0.6864], ["O", 0.1607, 0.8701, 0.963], ["O", 0.8614, 0.9024, 0.7844], ["O", 0.2978, 0.6555, 0.907]]}, "definitions": "The barrier for holes is the channel's valence edge less the insulator's, and that for electrons is the insulator's conduction edge less the channel's. By our own rule, the glass's valence edge passes over one filled level for every 20 anions, which in oxides usually puts it 0.2 to 0.7 eV under the highest, and with nitrogen can put it further. Its conduction edge passes over up to as many empty levels that are spread over fewer than ten atoms.", "run_times": ["r²SCAN and HSE06 on the channel's crystal in our DFT code (4 atoms): 11 s on 16 vCPUs (Intel Xeon).", "melt, quench and vibrations of the glass with PET-MAD, 6 runs (100 atoms): 1,234 to 2,004 s each on 4 vCPUs (AMD EPYC, Intel Xeon).", "r²SCAN relaxation of the glass in our DFT code, 6 runs (100 atoms): 270 to 1,003 s each on 16 vCPUs (AMD EPYC, Intel Xeon).", "levels of the glass in our DFT code, once with HSE06 and twice with dielectric-dependent PBE0, 6 runs (100 atoms): 258 to 734 s each on 16 vCPUs (AMD EPYC, Intel Xeon).", "melt and quench of the insulator on the channel with PET-MAD, 10 runs (277 atoms): 893 to 1,693 s each on 16 vCPUs (AMD EPYC, Intel Xeon).", "r²SCAN relaxation of the stack in our DFT code, 10 runs (367 atoms): 499 to 2,370 s each on 16 vCPUs (AMD EPYC, Intel Xeon)."]}